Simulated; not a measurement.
{"formula": "Nb2Mn3Ge", "space_group": "P6_3/mmc", "property": "magnetic ground state among collinear orders", "method": {"name": "r²SCAN", "program": "dft", "known_error": "On metals of V to Ni other than oxides and halides in our tests, it told rightly whether a magnet has a net moment or is an antiferromagnet in 82 of 96, made strong magnets' net moments 14% too large on average, and gave moments to 13 of 22 that have no magnetic order. Its competing phases and elements may have used any of our builds. Put on one zero, their energies agreed within 0.13 meV per atom in nine of ten, but about one magnetic run in fifty ended in another state."}, "notes": ["The moments are spins alone, and a site's is that within a sphere whose radius is about 0.4 of its atom's shortest bond.", "Plain r²SCAN's moments in the antiferromagnetic metals that we tested were about right where the measured ones are large, but 1 to 2 μB too high where those are about 2 μB or less. Plain r²SCAN also gives moments, small or large, to many metals that have no magnetic order."], "caution": "Some of these results are doubtful; see the notes after them.", "values": {"magnetic_order": "antiferromagnetic", "kind_of_order_is_decided_in_this_method": true, "net_moment_μB_per_formula_unit": 0.0, "site_moments_μB": {"Nb": [0.1, -0.1], "Mn": [2.9, -2.9, 2.86, -2.86]}, "list_of_orders": [{"order": "the ground state's order (spins opposed in 2/3 of the Mn–Mn pairs at 2.39 Å, 1/3 at 4.28 Å and 2/3 at 4.98 Å)", "energy_meV_per_magnetic_atom": -103}, {"order": "spins opposed in 2/3 of the Mn–Mn pairs at 2.39 Å, 2/3 at 4.28 Å and 1/3 at 4.98 Å", "energy_meV_per_magnetic_atom": -94}, {"order": "spins opposed in 2/3 of the Mn–Mn pairs at 2.39 Å, 2/3 at 4.28 Å and none at 4.98 Å", "energy_meV_per_magnetic_atom": -85}, {"order": "spins opposed in 2/3 of the Mn–Mn pairs at 2.39 Å, 2/3 at 4.28 Å and all at 4.98 Å", "energy_meV_per_magnetic_atom": -80}, {"order": "parallel spins on Mn with Nb opposed (2.2 μB on Mn)", "energy_meV_per_magnetic_atom": 0}]}, "structure": {"cell": {"a": 4.981, "c": 8.208}, "sites": [["Nb", "4f", "1/3", "2/3", 0.0629], ["Mn", "6h", 0.828, 0.656, 0.25], ["Ge", "2a", 0, 0, 0]], "relaxed_in": "r²SCAN", "starting_structure": "a calculated one from the Alexandria database"}, "ground_state": {"method": "r²SCAN", "program": "dft", "energy_above_hull_meV_per_atom": 16}, "notes_on_the_results": {"notes": ["By their coarse meshes of k-points, the list's energies can be several meV off.", "Spins are opposed in 2/3 of the Mn–Mn pairs at 2.41 Å and in 2/3 at 2.57 Å.", "This is the lowest state found from 31 collinear starts. The list's distances and energies, per Mn, are from rougher runs with fewer k-points, on one structure close to the final one. With the two compared states relaxed and with the full k-points, this state lies 125 meV per Mn below the state whose large Mn spins are parallel. The list leaves out further states, from −74 up.", "By our own fit to the orders' energies, the couplings compete. So a non-collinear order, which this search leaves out, is likely to be lower.", "In its magnetic order, a distortion strains the crystal by up to 0.4% and shifts atoms by up to 0.08 Å, which is averaged out in the structure that is given."]}}